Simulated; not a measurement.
{"material": "amorphous SiO₂/largely crystalline HfO₂ with an oxide layer of 50% Bi and 50% La", "family": "dipole layers between amorphous silica and largely crystalline hafnia", "design": {"dopant": "La", "codopant": "Bi", "share": 50}, "added_cations_1e14_per_cm2": {"Bi": 3.63, "La": 3.63}, "method": "Learned potentials made this structure. NEP89 quenched the two films, and PET-MAD relaxed them, and then, with every mass set to 25 u, melted the middle of the stack at 5000 K, held it at 3200 K for 4.5 ps, cooled it to 1400 K in 9 ps and then to 100 K, and relaxed it. r²SCAN in our DFT code at 500 eV (PAW, Γ point, dipole correction) then relaxed it for up to 12 steps, towards 0.12 eV/Å. Atoms tagged 0 stayed where the potentials put them, and those tagged 2 moved as one body. The undoped stacks' and crystalline oxides' values were calculated beforehand in our DFT code, with the same PAW files. A threshold shift is the vacuum step of a blank, which is the same stack with a layer of HfO₂, less this stack's.", "check_against_measurements": {"summary": "This method missed its check against measured shifts twice. At first, against the stack with no layer, only three of La, Al, Y, Mg and Sc had the right sign, where four were asked. The blank was brought in after that, and Ti, Ta, Sr and three lanthanides were tried, the last with Y standing in for them in the melt. Differences between layers were then 0.32 V off (root mean square), where 0.25 was allowed and predicting no change gives 0.44. Against the blank, ten of the 11 shifts were too negative, and two of the three measured as positive weren't reproduced. The most negative shift was about twice the largest reported for it, and for the four new elements with negative measured shifts, differences were no better than predicting none. So the check supports a large change's direction, and not its size. Most measured doses are unknown, and two values are inferred from abstracts. The other elements, and the gap, thickness and energy, are unchecked.", "properties": {"threshold shift": {"bar": "missed, with differences between layers 0.32 V off, where 0.25 was allowed and predicting no change gives 0.44, and two of three measured positive shifts not reproduced", "least_change_taken_as_resolved": "0.75 V"}}}, "limits": "There is no silicon channel, gate metal or fixed charge, and the layer was put at the interface by hand. The potentials have no explicit long-range electrostatics. PET-MAD's energies favour large dipoles more than r²SCAN's do, so it probably exaggerates differences between layers. The slab's free faces can set its gap. The melt's height is fixed by an assumed volume for each oxide, which the added thickness mostly repeats.", "zero_of_the_shifts": "The blank only adds HfO₂ to HfO₂, which should shift nothing, yet its vacuum step lies 0.26 ± 0.05 V from that of the stack with no layer, for an unknown cause. So the zero of these shifts is unsure by about that much, and those from the blank were mostly more negative than the measured ones.", "cells": 128, "threshold_shift_V": {"mean": -0.727, "standard_error": 0.077}, "added_thickness_angstrom": {"mean": 3.036, "standard_error": 0.023}, "slab_gap_r2SCAN_plus_HSE06_opening_eV": {"mean": 4.377, "standard_error": 0.07}, "energy_per_cation_from_crystalline_oxide_eV": {"mean": -0.474, "standard_error": 0.03}, "single_cells_shifts_V": [-0.38, -1.02, -0.89, -1.24, -1.7, 0.41, 1.22, -1.41, -2.39, -2.02, -0.51, -0.77, -0.81, -0.9, -0.53, -1.54, -0.5, -0.7, 0.27, -0.05, -2.4, -1.26, -1.08, -0.7, -1.25, -0.96, -1.2, -1.27, 0.15, 0.17, 0.52, -0.29, -2.23, 0.42, 0.12, -0.88, -0.81, -0.1, -0.05, 0.73, -1.34, 0.25, 0.37, -0.31, 0.22, -0.07, -0.08, 1.69, -0.22, -2.54, 0.11, -0.24, -1.88, -0.36, 0.87, 0.18, -0.36, -1.07, -1.03, -1.67, -1.36, -0.75, -0.65, -0.75, -0.87, 1.12, -0.38, -0.32, -0.11, -0.68, -1.34, 0.34, 1.13, -0.36, -1.3, -0.28, -2.26, -0.26, -1.88, -1.69, -0.79, -0.51, 0.43, -1.3, -1.71, -1.73, -0.91, 0.58, -0.68, -1.48, -0.53, -1.88, -0.4, -0.32, -0.11, -0.23, -1.09, -0.78, -1.35, -2.58, -0.56, -2.24, -0.31, -1.98, -1.0, -0.48, 0.47, -1.02, -0.39, -0.8, -1.86, -0.89, -1.19, -1.29, -1.1, 0.02, -0.97, -2.15, -0.61, -0.63, -0.51, -0.01, 0.3, -1.44, -2.38, -2.35, -0.61, -1.78], "report": "Means over 128 cells, each ± its standard error. Of its oxygens, 39% also bind Si and 53% Hf. Its depths have a standard deviation of 2.0 Å.\nLa: effective coordination number 5.4, with La–O bonds of 2.42 Å. Of its oxygens, 40% also bind Si and 58% Hf. Its depths have a standard deviation of 2.1 Å.\nAgainst the stack with no layer, Si–O–Si bridges change by −1.8 ± 0.2 a cell, and oxygens on just one Si by +3.7 ± 0.4. Against the blank, whose HfO₂ itself opens about two bridges, they change by +0.2 ± 0.2 and −0.4 ± 0.4.\nThickness added to the stack with no layer: +3.04 ± 0.02 Å. The melt was held 3.05 Å taller, by an assumed 42.1 Å³ for each added cation with its oxygen, so this thickness mostly repeats an input.\nGap of the whole slab: 4.38 ± 0.07 eV, against 5.09 in the blank. It is r²SCAN's mean of 3.50 eV, plus the 0.88 eV that HSE06 adds in 4 of the cells.\nIn r²SCAN the highest filled state lies 88% on O, 7% on Bi, with 27% in the two unmelted outer layers. In r²SCAN the lowest empty state lies 44% on O, 39% on Bi, 8% on Hf, 6% on La, with 8% in the two unmelted outer layers. A state's shares are as our DFT code divides it among the atoms, and another division would give other shares.\nEnergy to take in a cation from Bi₂O₃ (space group 14, relaxed in r²SCAN in VASP) and La₂O₃ (space group 164, relaxed in r²SCAN in VASP): −0.47 ± 0.03 eV. It includes what the fast quench leaves in the glass.\nr²SCAN's root mean square force on the melted atoms was 0.21 eV/Å before it relaxed them. The largest force left in a cell has a median of 0.10 eV/Å, and is at most 2.67.", "run_times": ["melt and quench of 2 cells with the learned potential PET-MAD, 64 runs (164 atoms): 2,328 to 7,603 s each on 4 vCPUs (AMD EPYC, Intel Xeon).", "r²SCAN relaxation in our DFT code, 128 runs (164 atoms): 131 to 1,027 s each on 16 vCPUs (AMD EPYC, Intel Xeon).", "HSE06 single point in our DFT code, 4 runs (164 atoms): 417 to 1,067 s each on 16 vCPUs (AMD EPYC, Intel Xeon)."]}